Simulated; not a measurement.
{"step": "Ru(CH2CHCHCH2)(PhEt)* → Ru(CH2CHCHCH)(PhEt)* + H*", "covered_by": "O*, 10 in the cell, or 5.9 a nm²", "abbreviations": {"PhEt": "ethylbenzene, C8H10"}, "face": "Ru(10-15)", "about": "Part of a network of reactions for the thermal atomic layer deposition of Ru on itself. The slab was cut from the crystal at rev-vdW-DF2's lattice (a = 2.711, c = 4.276 Å), and is 7.2 Å thick, with its lowest 50% of atoms held. It has narrow (0001) terraces, between steps of both close-packed sorts. In rev-vdW-DF2's tests of this slab with Cl, CO and an adatom, a finer k-mesh than the energies' moved an energy of adsorption by up to 0.01 eV (0.6%), a wider cell (where the site was the same) by 0.01 eV (0.6%), and more held layers by 0.13 eV (7.0%), where the percentages are of those energies' mean size.", "method": "Plane-wave PAW DFT in our DFT code. rev-vdW-DF2 made the structures and vibrations, from starts that learned potentials proposed, and r²SCAN+rVV10, optB88-vdW and RPBE are single points on those structures. optB88-vdW is close kin to rev-vdW-DF2, so their agreement shows little. RPBE has no dispersion, so it binds large fragments too weakly, to the slab and to each other. A star marks what is adsorbed. Energies are electronic, with no zero-point energy unless they say so. PET-MAD ran with D3 dispersion. The slab is Ru100, with its lowest 50 atoms held, in a cell of 1.69 nm² by 25 Å, with a dipole correction. Its k-mesh is 2×2 shifted for structures and 2×2 shifted for energies, which are extrapolated from a Gaussian smearing of 0.2 eV. Each energy had a search for lower electronic states. rev-vdW-DF2's also tested for a magnet, and the other methods have spin only where it found one. In a bond or a structure the slab's atoms are marked (s) and the layer's (l), and z is from the slab's highest atom under the layer alone. Atoms count as bonded within 1.22 times the sum of their covalent radii plus 0.1 Å, and hollows of different stacking aren't told apart. Wavenumbers are with the slab held still, so by the reduced mass the stretch of a bond to one of its atoms is too low, by up to about half where that atom is much the lighter. The layer is held still too, so the stretch of a heavy atom's bond to one of its light atoms can be several times too low. The layer's copies are spectators, and whatever the equation names is added to them. Every structure has that same count, which stay whole on the slab but are arranged anew, and its energy is taken against the layer alone, as its own search arranged it, which needn't be the lowest way. What is added can squeeze the spectators into the rest of a small cell, which can cost more than on a wide face at this coverage. Only a metal atom that is added, bare or in a complex, may bond to spectators, and not if one of its ligands is their like. Any other bond to one counts as another species, and so as another step. Whether such a layer would form, or last at a process's temperature, isn't tested here. Each reactant and product is at its lowest found, in a cell of its own with the whole layer. But Ru(CH2CHCHCH2)(PhEt)* was sought by landing the free molecule, so a lower form may lie behind a barrier. A path may pass through such a form, and the values still count from the given one.", "the_layer_alone_in_rev-vdW-DF2": {"copies_by_their_bonds": {"O to 3 Ru": 8, "O to 2 Ru": 2}}, "search": "The learned potential PET-MAD began 18 scans and 40 guesses with the bonds half made, tried tops in 80 further arrangements of the spectators, and refined the lowest. DFT tried 3 of its lowest paths, and a lower one may exist. Moves between sites, of the spectators too, are taken to be faster than the step.", "known_errors": ["Against 15 barriers of small molecules on Ru, Rh, Ir and NiAl, derived from measurements (three are those of functionals that match molecular beams, one of them RPBE), the mean absolute error was 0.41 eV (46% of the mean size) in rev-vdW-DF2, 0.50 (55%) in r²SCAN+rVV10, 0.35 (39%) in optB88-vdW and 0.16 (18%) in RPBE. On average rev-vdW-DF2 put the 7 from the gas 0.56 eV (77%) too low, the 5 splittings on the surface 0.29 eV (31%) too low and the 3 recombinations 0.28 eV (22%) too high. In rev-vdW-DF2, 29 differences between them of over 0.2 eV (0.87 on average) were 58% off, and 86% had the right sign. So rev-vdW-DF2 missed our pass mark (0.2 eV and 25%, with differences under 50% off and 85% right in sign). RPBE met it. Trends between faces are barely tested. No measured case had a halogen, a precursor or a large ligand, or was on Mo or a silicide.", "In all 26 whole reactions that were checked against tabulated enthalpies (of metal halides, carbonyls and RuO₄), all four methods put the way from the gaseous precursor to the film too far uphill, by a mean 1.6 to 1.9 eV a molecule (47% to 57% of the mean size). Their spread doesn't show this error, and how it's shared among the steps is unknown.", "That check is of clean faces. Among spectators only two values were checked, water's binding among O on Ru and CO's barrier to burning among O on Rh (with 0.44 of a layer, against the measured 0.5), and the mean absolute error was 0.18 eV (20% of the mean size) in rev-vdW-DF2, 0.33 (37%) in r²SCAN+rVV10, 0.18 (21%) in optB88-vdW and 0.27 (30%) in RPBE. These are too few for a pass.", "A lower arrangement may exist. A fragment that is no step's reactant has seldom had such a start.", "Of 161 random states and tops on covered faces, a search twice as long from another seed found one lower by over 0.1 eV for 29 (18%), by 1.12 eV at most, and only a higher one for 25. It found one for 1 of the 2 that had none.", "In 14 random cases with no spin in the narrower cells, VASP's r²SCAN+rVV10 gave the saddles' heights over their two ends within 0.008 eV of this program's on average (1.0% of their mean size), and 0.04 eV at worst."], "outcome": "The top is a saddle that was converged on DFT's forces, with a negative curvature along its mode. DFT relaxations from its two sides gave the structures before and after it. Those could stop at 0.05 eV/Å, so either may be a shelf and no true minimum.", "top_above_the_reactants_eV": {"covered": {"rev-vdW-DF2": 0.54, "r²SCAN+rVV10": 0.43, "optB88-vdW": 0.7}}, "top_above_the_free_molecule_eV": {"covered": {"rev-vdW-DF2": -2.41, "r²SCAN+rVV10": -2.88, "optB88-vdW": -2.27, "RPBE": 0.84, "range": "3.72 eV, 177% of their mean size (0.61 eV without RPBE)", "signs": "differ, but only by RPBE's"}, "clean": {"rev-vdW-DF2": -4.92, "r²SCAN+rVV10": -5.48, "optB88-vdW": -4.71, "RPBE": -2.02}}, "rise_of_the_top_from_the_clean_face_eV": {"rev-vdW-DF2": 2.52, "r²SCAN+rVV10": 2.6, "optB88-vdW": 2.44, "RPBE": 2.86, "range": "0.42 eV, 16% of their mean size (0.16 eV without RPBE)", "signs": "agree"}, "entrance": "PET-MAD pressed the molecule through the layer onto the slab and lifted it off in several ways, and DFT relaxed only the highest point of the lowest one or two, with the height of its centre held and springs that keep its bonds from stretching far, which can raise it. A point whose layer then moved by over 0.8 Å is passed over, so the easiest way in may be lower. It lay 2.4 Å from the slab, and at -0.75 eV against the free molecule in rev-vdW-DF2. So no clear barrier over the gas was seen, but the potential may hide one further in.", "rates": {"about": "By transition-state theory, at kT/h over the highest in free energy of the top and the two sides, with no tunnelling, diffusion or count of equivalent paths. Where two fragments meet, a constant is per site, and is to be multiplied by both coverages. The adsorbate's atoms vibrate harmonically on a rigid slab, with imaginary modes and those under 50 cm⁻¹ raised to that, which understates the entropy of what is loosely bound. They leave out the layer's own vibrations and the entropy of its arrangements. The products apart have no energy here, so no rise to them is counted.", "°C": [200, 300, 400], "forward": {"rev-vdW-DF2_zero_point_change_to_the_top_eV": -0.16, "rev-vdW-DF2_prefactor_over_the_top_at_300_°C_per_s": "4.5e+12", "log10_rate_constant_per_s": {"rev-vdW-DF2": [8.5, 9.3, 9.8], "r²SCAN+rVV10": [9.6, 10.2, 10.6], "optB88-vdW": [6.8, 7.9, 8.6], "RPBE": [4.9, 6.3, 7.3], "range": [4.7, 3.9, 3.3], "range_without_RPBE": [2.8, 2.3, 2.0]}}, "from_the_gas": {"about": "Of an ideal gas that is trapped at every collision, and then either leaves or takes this step, on 15 sites a nm². It assumes a free way to where the path begins, which may be a ready hole in the layer, so the real chance may be orders of magnitude lower.", "collisions_per_site_and_s_at_10_Pa": [5000.0, 4500.0, 4200.0], "log10_chance_per_collision_if_the_way_in_is_free": {"rev-vdW-DF2": [0.0, 0.0, 0.0], "r²SCAN+rVV10": [0.0, 0.0, 0.0], "optB88-vdW": [0.0, 0.0, 0.0], "RPBE": [-12.6, -11.3, -10.3], "range": [12.6, 11.3, 10.3], "range_without_RPBE": [0.0, 0.0, 0.0]}}}, "in_rev-vdW-DF2": {"apart": {"Ru(CH2CHCHCH2)(PhEt)*": "Ru to 5 Ru; C to 2 Ru (×2); C to 1 Ru (×3)"}, "along_the_path": {"before": {"eV_against_the_top_on_the_structures_mesh": -0.61, "parting_C9–H11_Å": 1.11, "bonded": "Ru to 5 Ru; C to 1 Ru (×4); C to 2 Ru"}, "top": {"eV_against_the_top_on_the_structures_mesh": 0.0, "parting_C9–H11_Å": 1.46, "bonded": "Ru to 5 Ru; C to 1 Ru (×5); H to 1 Ru; C to 2 Ru"}, "after": {"eV_against_the_top_on_the_structures_mesh": -0.53, "parting_C9–H11_Å": 2.39, "bonded": "Ru to 5 Ru; C to 1 Ru (×5); H to 3 Ru; C to 2 Ru"}}, "at_the_top": {"bonds_to_the_slab_Å": {"Ru1–Ru(s)": [2.6, 2.6, 2.65, 2.68, 3.0], "C2–Ru(s)": [2.28], "C5–Ru(s)": [2.21], "C7–Ru(s)": [2.25], "C9–Ru(s)": [2.36], "H11–Ru(s)": [1.82], "C22–Ru(s)": [2.25, 2.43], "C24–Ru(s)": [2.21]}, "own_bonds_Å": {"C2–C5": 1.41, "C5–C7": 1.44, "Ru1–C9": 2.04, "C7–C9": 1.49, "C12–C16": 1.54, "Ru1–C19": 2.21, "C16–C19": 1.5, "Ru1–C20": 2.37, "C19–C20": 1.42, "C20–C22": 1.47, "C22–C24": 1.44, "C24–C26": 1.42, "Ru1–C28": 2.24, "C19–C28": 1.43, "C26–C28": 1.43}, "bader_charge_e": -0.29, "bader_charges_e": {"Ru1": 0.34, "C2": -0.14, "C5": -0.09, "C7": -0.12, "C9": -0.31, "C12": 0.03, "C16": 0.06, "C19": -0.06, "C20": -0.11, "C22": -0.15, "C24": -0.09, "C26": -0.06, "C28": -0.1}, "work_function_eV": {"the_layer_alone": 5.87, "with_it": 4.74}, "wavenumbers_cm-1": "723i 48 65 75 96 104 122 136 149 162 186 199 210 226 250 257 289 290 337 370 376 394 461 476 495 524 566 574 647 682 718 728 759 768 776 826 837 873 894 896 902 910 922 929 952 971 993 1003 1033 1053 1061 1109 1118 1138 1174 1224 1232 1269 1271 1295 1300 1328 1357 1368 1373 1407 1428 1444 1450 1451 1461 1464 2719 2768 2942 2952 2973 2995 3005 3017 3024 3041 3058 3070 3080 3089 3094", "to_the_nearest_spectators_Å": ["H17–O(l) 2.35", "H23–O(l) 2.54", "H21–O(l) 2.79"], "structure_Å": "Ru1 0.00 0.00 0.68; C2 3.07 -4.09 1.36; H3 2.12 -4.49 0.99; H4 3.73 -4.84 1.80; C5 3.18 -2.76 1.82; H6 3.98 -2.52 2.53; C7 2.27 -1.69 1.52; H8 2.36 -0.90 2.27; C9 0.93 -1.81 0.88; H10 0.21 -2.53 1.32; H11 1.21 -2.72 -0.23; C12 -2.53 0.69 4.48; H13 -2.84 1.73 4.29; H14 -3.38 0.17 4.93; H15 -1.70 0.70 5.21; C16 -2.12 0.01 3.17; H17 -2.98 0.01 2.48; H18 -1.86 -1.05 3.35; C19 -0.96 0.71 2.54; C20 -1.12 1.84 1.68; H21 -2.14 2.13 1.40; C22 -0.06 2.84 1.52; H23 -0.45 3.89 1.57; C24 1.25 2.57 2.05; H25 1.96 3.37 2.25; C26 1.47 1.26 2.54; H27 2.49 1.00 2.83; C28 0.40 0.38 2.85; H29 0.58 -0.51 3.46; Ru(s) -0.50 1.00 -1.67; Ru(s) 0.81 -1.42 -1.45; Ru(s) -1.78 -1.23 -0.86; Ru(s) 1.30 2.11 -0.11; Ru(s) 2.85 -0.34 -0.19; Ru(s) 4.11 -2.78 -0.18; Ru(s) 0.25 4.47 -0.26; O(l) -5.03 0.13 1.34; O(l) 0.57 6.09 0.82; O(l) -2.71 4.38 -0.16"}}, "notes_on_the_results": {"doubts": ["Ru(CH2CHCHCH2)(PhEt)* on the clean face has a ring that lies on the slab, and holds its Ru by only one carbon, so it's well on the way to splitting."]}, "run_times": ["a search for a fragment's layers with the learned potential PET-MAD (140 atoms): 4,876 s on 16 vCPUs (AMD EPYC).", "anneals by molecular dynamics, and relaxations with a learned potential, and not DFT (110 atoms): 48 s on one shared H100.", "relaxations with a learned potential, and not DFT (110 atoms): 1 s on one shared H100.", "rev-vdW-DF2 relaxation of a slab in our DFT code, 5 runs (110 atoms): 116 to 347 s each on 16 vCPUs (AMD EPYC, Intel Xeon).", "rev-vdW-DF2 single point on a slab in our DFT code, with a search for lower electronic states, 4 runs (110 to 139 atoms): 81 to 1,294 s each on 16 vCPUs (AMD EPYC, Intel Xeon).", "a search for a fragment's poses with the learned potential PET-MAD (129 atoms): 3,362 s on 16 vCPUs (Intel Xeon).", "a search for a step's saddles with the learned potential PET-MAD, 2 runs (129 to 139 atoms): 914 to 1,915 s each on 16 vCPUs (AMD EPYC, Intel Xeon).", "a search for a fragment's poses among spectators with the learned potential PET-MAD (139 atoms): 1,771 s on 16 vCPUs (Intel Xeon).", "rev-vdW-DF2 search for a saddle and its ends in our DFT code, with the learned potential PET-MAD choosing the steps (139 atoms): 3,330 s on 16 vCPUs (AMD EPYC).", "r²SCAN+rVV10 single point on a slab in our DFT code, with a search for lower electronic states, 2 runs (110 to 139 atoms): 335 to 414 s each on 16 vCPUs (AMD EPYC, Intel Xeon).", "optB88-vdW single point on a slab in our DFT code, with a search for lower electronic states, 2 runs (110 to 139 atoms): 89 to 96 s each on 16 vCPUs (AMD EPYC).", "RPBE single point on a slab in our DFT code, with a search for lower electronic states, 2 runs (110 to 139 atoms): 61 s each on 16 vCPUs (AMD EPYC).", "rev-vdW-DF2 force constants of an adsorbate by finite differences in our DFT code, 5 runs (139 atoms): 1,303 to 1,888 s each on 16 vCPUs (AMD EPYC, Intel Xeon)."]}